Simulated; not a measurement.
{"material": "amorphous Si₂₁As₁₃Se₆₆", "family": "infrared chalcogenide glasses", "design": {"base": "Se", "second": "Si", "second_percent": 21, "third": "As", "third_percent": 13, "fourth": null, "fourth_percent": 0}, "nominal_atomic_percent": {"As": 13.0, "Se": 66.0, "Si": 21.0}, "method": "One cell of this glass, which learned potentials quenched from the melt and DFT then relaxed. One cell's values scatter about the glass's. The melts were cooled under a load, which was chosen to bring six trial glasses near their measured densities. So fast a quench leaves more disorder than a real glass has, and the composition may really crystallise or unmix. VASP then calculated the cells in r²SCAN+rVV10 at one k-point, without spin. A cell counts as relaxed if no force is over 0.15 eV/Å. A learned potential proposes how the ions follow a strain or a field, and directions in which it slides are pinned. That can leave one cell's modulus a fifth too high. The moduli are Voigt's averages, an upper bound. Neighbours are counted within 0.4 Å of the sum of their covalent radii but not across four-membered rings, and their means are over the atoms. The mean bond length averages each kind of bond's median. The formation energy is from the elements' crystals and molecules, whose runs had their own cutoff and k-meshes, with no correction. The electrons' responses are plain r²SCAN's. The spectrum is of independent electrons on a finer mesh, with the empty bands raised by HSE06's shift. Tauc's line is fitted where α is 100,000 to 400,000 per cm. The index is at 1550 nm, from that spectrum alone. The index leaves out the defects' absorption, below the Tauc gap or under 0.25 eV in r²SCAN. A nearly gapless cell's index can be a fifth from the others'.", "check_against_measurements": {"summary": "Against measurements on chalcogenide films and glasses, this method's mean error, and its root-mean-square error in a change, were: density 3% low and 4% (32 cases, and 1 with no value); Young's modulus 14% low and 20% (32 cases); index 7% high and 11% (18 cases); dielectric constant κ 4% high and 24% (8 cases, and 2 with no value); Tauc gap 22% low and 29% (27 cases). Over amorphous materials of all sorts, they were 1% high and 2% for 50 bond lengths, and 1% high and 13% for 53 coordination numbers. Between like materials the Tauc gap did no better than predicting no change. There were too few cases to judge dielectric constant κ. No formation energy or thermal conductivity was compared.", "properties": {"density": {"bar": "met", "least_change_taken_as_resolved": "10%"}, "Young's modulus": {"bar": "missed, with an error in a change of 20%, against a bar of 13% and 44% for predicting no change", "least_change_taken_as_resolved": "22%"}, "refractive index": {"bar": "missed, with an error in a change of 11%, against a bar of 3.5% and 22% for predicting no change", "least_change_taken_as_resolved": "13%"}, "mean bond length": {"bar": "missed, with an error in a change of 2.7% among films, against a bar of 2% and 22% for predicting no change", "least_change_taken_as_resolved": "4%"}, "mean coordination number": {"bar": "missed, with an error in a change of 13% (15% among films), against a bar of 10% and 69% for predicting no change", "least_change_taken_as_resolved": "17%"}}, "failed": {"Tauc gap, between like materials": "an error in a change of 29%, against a bar of 9% and 24% for predicting no change"}}, "atoms_in_the_cell": {"As": 12, "Se": 65, "Si": 21}, "density_g_per_cm3": 3.633, "youngs_modulus_gpa": 12.456, "mean_coordination": 2.551, "mean_bond_length_angstrom": 2.332, "formation_energy_ev_per_atom": -0.286, "static_dielectric_constant": 6.511, "refractive_index": 2.265, "tauc_gap_ev": 2.182, "bulk_modulus_gpa": 10.886, "shear_modulus_gpa": 4.757, "electronic_dielectric_constant": 5.057, "hse06_gap_between_levels_at_gamma_ev": 2.377, "failures": [], "structure_from_the_learned_potential": {"cubic_cell_side_angstrom": 14.439, "positions_angstrom": {"As": [[13.913, 3.624, 3.054], [4.203, 12.953, 10.162], [0.393, 6.993, 7.459], [10.573, 10.126, 7.716], [3.575, 11.437, 4.487], [0.259, 8.836, 1.619], [3.267, 5.964, 5.279], [12.773, 0.452, 2.603], [6.475, 7.059, 10.236], [7.631, 6.693, 7.036], [1.256, 8.908, 3.958], [9.711, 6.023, 13.63]], "Se": [[7.184, 8.427, 12.156], [13.274, 6.864, 1.551], [0.666, 9.355, 7.966], [8.072, 8.916, 6.087], [0.319, 12.48, 14.121], [12.652, 12.269, 5.059], [11.966, 0.652, 8.488], [9.951, 2.694, 12.608], [1.733, 2.623, 8.628], [14.242, 3.47, 7.5], [3.944, 1.039, 1.402], [0.823, 6.331, 13.029], [7.642, 0.991, 8.615], [5.458, 12.489, 3.403], [2.77, 8.132, 10.685], [5.479, 8.713, 8.785], [2.76, 6.532, 7.542], [11.92, 5.796, 12.635], [8.823, 10.526, 9.338], [7.971, 12.367, 14.3], [2.315, 11.709, 10.998], [3.908, 11.602, 8.179], [13.017, 10.528, 1.722], [13.891, 1.64, 4.405], [12.563, 8.544, 4.928], [11.398, 14.393, 14.029], [14.222, 6.088, 9.623], [8.986, 13.773, 11.257], [3.797, 8.188, 14.317], [9.066, 12.947, 6.271], [13.659, 13.637, 11.044], [8.471, 4.483, 12.234], [9.858, 10.967, 3.393], [5.247, 3.804, 7.81], [9.742, 7.354, 2.907], [5.903, 11.592, 11.251], [1.969, 12.787, 3.226], [9.538, 3.743, 2.671], [4.448, 5.215, 12.507], [13.501, 2.781, 11.237], [2.638, 3.597, 5.02], [9.583, 5.483, 6.21], [1.301, 6.507, 4.014], [7.447, 2.91, 1.782], [13.756, 9.394, 11.458], [5.993, 11.847, 7.122], [2.312, 0.829, 12.433], [4.155, 4.772, 1.713], [12.182, 11.539, 8.904], [10.397, 0.356, 3.277], [12.136, 4.836, 4.376], [7.553, 1.883, 5.244], [5.931, 0.739, 12.631], [10.945, 4.143, 9.254], [6.647, 5.618, 4.209], [9.46, 8.028, 12.283], [8.595, 6.681, 9.223], [11.61, 8.09, 8.594], [7.006, 6.583, 0.695], [11.003, 1.628, 6.544], [11.302, 11.172, 12.802], [3.971, 12.313, 14.373], [3.554, 9.342, 3.277], [12.693, 2.501, 1.314], [4.257, 0.672, 6.678]], "Si": [[3.36, 2.758, 7.006], [6.385, 4.871, 2.093], [7.162, 9.974, 7.9], [1.184, 13.307, 12.157], [6.184, 1.841, 7.07], [7.068, 13.211, 12.347], [13.203, 9.565, 9.231], [12.053, 10.458, 3.767], [4.045, 0.072, 13.765], [12.8, 12.884, 13.02], [3.829, 13.282, 2.027], [12.714, 2.728, 9.098], [4.868, 6.206, 0.077], [10.506, 12.876, 4.486], [9.865, 12.902, 13.159], [11.944, 6.918, 3.405], [0.602, 7.559, 11.116], [2.967, 6.952, 12.593], [11.52, 3.899, 11.459], [8.89, 0.762, 6.71], [8.91, 5.507, 4.035]]}}, "structure_relaxed_by_dft": {"cubic_cell_side_angstrom": 14.465, "positions_angstrom": {"As": [[13.917, 3.604, 3.049], [4.211, 12.956, 10.192], [0.356, 7.018, 7.464], [10.564, 10.158, 7.712], [3.485, 11.449, 4.522], [0.258, 8.86, 1.637], [3.249, 5.947, 5.263], [12.79, 0.424, 2.563], [6.503, 7.049, 10.244], [7.667, 6.691, 7.085], [1.253, 8.903, 3.986], [9.756, 6.027, 13.689]], "Se": [[7.214, 8.412, 12.168], [13.329, 6.871, 1.572], [0.673, 9.378, 7.99], [8.088, 8.928, 6.137], [0.301, 12.452, 14.109], [12.723, 12.32, 5.036], [12.024, 0.642, 8.382], [9.945, 2.67, 12.73], [1.698, 2.757, 8.669], [14.213, 3.514, 7.518], [3.953, 0.985, 1.41], [0.792, 6.356, 13.035], [7.63, 1.086, 8.638], [5.373, 12.512, 3.455], [2.793, 8.111, 10.697], [5.478, 8.687, 8.776], [2.733, 6.544, 7.512], [11.979, 5.726, 12.712], [8.822, 10.557, 9.35], [8.022, 12.377, 14.272], [2.347, 11.691, 11.047], [3.903, 11.628, 8.192], [12.951, 10.471, 1.718], [13.918, 1.612, 4.368], [12.607, 8.57, 4.976], [11.446, 14.45, 13.946], [14.228, 6.117, 9.624], [8.993, 13.829, 11.23], [3.765, 8.138, 14.378], [9.163, 13.054, 6.366], [13.727, 13.637, 11.005], [8.512, 4.484, 12.295], [9.866, 10.976, 3.52], [5.202, 3.883, 7.76], [9.816, 7.385, 2.92], [5.927, 11.615, 11.262], [1.902, 12.709, 3.132], [9.669, 3.766, 2.804], [4.419, 5.186, 12.546], [13.522, 2.743, 11.258], [2.56, 3.581, 5.015], [9.656, 5.55, 6.27], [1.29, 6.495, 3.969], [7.599, 2.998, 1.813], [13.791, 9.419, 11.468], [5.991, 11.879, 7.144], [2.32, 0.793, 12.456], [4.272, 4.732, 1.732], [12.199, 11.574, 8.876], [10.426, 0.307, 3.247], [12.199, 4.87, 4.429], [7.523, 1.902, 5.25], [5.949, 0.734, 12.654], [10.877, 4.058, 9.347], [6.735, 5.708, 4.219], [9.498, 7.984, 12.254], [8.657, 6.757, 9.265], [11.644, 8.123, 8.57], [7.044, 6.637, 0.65], [10.977, 1.789, 6.574], [11.314, 11.202, 12.758], [3.992, 12.297, 14.361], [3.544, 9.346, 3.31], [12.651, 2.503, 1.324], [4.217, 0.711, 6.748]], "Si": [[3.306, 2.8, 7.019], [6.5, 4.94, 2.104], [7.143, 9.991, 7.932], [1.193, 13.3, 12.168], [6.154, 1.896, 7.085], [7.095, 13.244, 12.345], [13.224, 9.605, 9.24], [12.076, 10.477, 3.808], [4.062, 0.037, 13.786], [12.835, 12.898, 12.975], [3.791, 13.251, 1.991], [12.701, 2.711, 9.124], [4.897, 6.186, 0.073], [10.552, 12.912, 4.534], [9.898, 12.949, 13.116], [12.005, 6.949, 3.441], [0.604, 7.584, 11.116], [2.953, 6.936, 12.618], [11.524, 3.835, 11.536], [8.896, 0.85, 6.739], [8.998, 5.561, 4.088]]}}, "run_times": ["melt and quench on a learned NEP in LAMMPS, and an anneal on PET-MAD-S 1.6, 6 runs (98 to 102 atoms): 1,223 to 1,292 s each on 4 vCPUs (AMD EPYC).", "r²SCAN+rVV10 relaxation in VASP, 6 runs (98 to 102 atoms): 583 to 921 s each on 16 vCPUs (AMD EPYC, Intel Xeon).", "r²SCAN response to a field in VASP, 4 runs (98 to 102 atoms): 1,661 to 3,003 s each on 16 vCPUs (AMD EPYC, Intel Xeon).", "r²SCAN+rVV10 force constants in VASP, 4 runs (98 to 102 atoms): 415 to 853 s each on 16 vCPUs (AMD EPYC, Intel Xeon).", "r²SCAN+rVV10 elastic constants in VASP, 3 runs (98 to 102 atoms): 841 to 1,149 s each on 16 vCPUs (AMD EPYC).", "HSE06 levels in VASP, 4 runs (98 to 102 atoms): 137 to 297 s each on 16 vCPUs (AMD EPYC, Intel Xeon).", "r²SCAN optical spectrum in VASP, 4 runs (98 to 102 atoms): 418 to 819 s each on 16 vCPUs (AMD EPYC, Intel Xeon).", "r²SCAN+rVV10 elastic constants in VASP, with no result, 3 runs: 858 to 1,093 s each on 16 vCPUs (AMD EPYC, Intel Xeon)."]}